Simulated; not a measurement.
{"material": "amorphous SiO₂/largely crystalline HfO₂ with an oxide layer of 50% Nb and 50% Zr, at 10.9×10¹⁴ cations/cm²", "family": "thinner and thicker dipole layers between amorphous silica and largely crystalline hafnia", "design": {"dopant": "Zr", "codopant": "Nb", "share": 50, "cations": 12}, "added_cations_1e14_per_cm2": {"Nb": 5.44, "Zr": 5.44}, "method": "Learned potentials made this structure. NEP89 quenched the two films, and PET-MAD relaxed them, and then, with every mass set to 25 u, melted the middle of the stack at 5000 K, held it at 3200 K for 4.5 ps, cooled it to 1400 K in 9 ps and then to 100 K, and relaxed it. r²SCAN at 500 eV (PAW, Γ point, dipole correction) then relaxed it for up to 12 steps, towards 0.12 eV/Å. Atoms tagged 0 stayed where the potentials put them, and those tagged 2 moved as one body. The undoped stacks' and crystalline oxides' values were calculated beforehand in the DFT code, with the same PAW files. A threshold shift is the vacuum step of a blank, which is the same stack with a layer of HfO₂, less this stack's. The blank's layer has as many cations as this one. What HSE06 adds to the blank is taken from a blank with eight. No cell was tested for whether bonds still join the silica to the hafnia.", "check_against_measurements": "At this dose the method failed its check. With La, Al and Y, mean shifts from the blank were 0.37 V off, where predicting no shift gives 0.29, though the three came out in the measured order. From the stack with no layer, which wasn't the check's zero, they were 0.20 V off. The measured values were interpolated or scaled from other doses, and the other elements and quantities are unchecked at this one. No measured shift was compared for Nb. No measured shift was compared for Zr.", "limits": "There is no silicon channel, gate metal or fixed charge, and the layer was put at the interface by hand. The potentials have no explicit long-range electrostatics. PET-MAD's energies favour large dipoles more than r²SCAN's do, so it probably exaggerates differences between layers. The slab's free faces can set its gap. The melt's height is fixed by an assumed volume for each oxide, which the added thickness mostly repeats.", "note": "This is one small glass. Its step scatters from glass to glass by 0.6 to 1.2 V, depending on the layer, so only the mean of many is a prediction. A state's shares are as the DFT code divides it among the atoms, and another division would give other shares.", "zero_of_the_shifts": "The blank only adds HfO₂ to HfO₂, which should shift nothing, yet its vacuum step lies 0.41 ± 0.05 V from that of the stack with no layer, for an unknown cause. So the zero of these shifts is unsure by about that much, and those from the blank were mostly more negative than the measured ones. This layer's mean shift is negative from the blank and positive from the stack with no layer, so the calculation doesn't show which way it moves a threshold.", "threshold_shift_of_all_cells_V": {"mean": -0.252, "standard_error": 0.07, "cells": 127, "mean_from_the_stack_with_no_layer": 0.148}, "r2SCAN": {"vacuum_step_hafnia_less_silica_eV": -1.142, "slab_gap_eV": 3.459, "highest_filled_state_shares": {"Si": 0.0, "O": 0.95, "Hf": 0.02, "Nb": 0.0, "Zr": 0.02}, "lowest_empty_state_shares": {"Si": 0.01, "O": 0.31, "Hf": 0.01, "Nb": 0.67, "Zr": 0.01}, "threshold_shift_V": -0.829, "largest_force_left_eV_per_angstrom": 0.085, "dopants": {"Nb": {"effective_coordination_number": 4.39, "oxygen_bond_angstrom": 1.893, "share_of_its_oxygens_on_Si": 0.12, "share_of_its_oxygens_on_Hf": 0.46}, "Zr": {"effective_coordination_number": 4.92, "oxygen_bond_angstrom": 2.053, "share_of_its_oxygens_on_Si": 0.16, "share_of_its_oxygens_on_Hf": 0.48}}, "Si_O_Si_bridges": 45, "oxygens_on_one_Si": 6, "O_O_bonds": 0}, "structure_from_the_learned_potentials": {"cell_angstrom": [10.5, 10.5, 31.0], "elements": "Si O Si O O Si Si O Si O O O O Si O Si O O O O Si O Si O O Si Si Si O O O O Si O O Si O O O Si O O O Si O Si O O O O O O O Si Si O O O O O O O Si Si Si O Si O O Si O O O Hf O O O Hf Hf O Hf O O O O O O O O O O Hf O O O Hf O O O Hf O O O O O Hf O O O Hf O Hf O Hf Hf O Hf O O O O O Hf Hf O Hf Hf O O O Hf O Hf Hf O O Hf O O O Hf O Hf Hf O O Nb Zr O O O Nb O O O O O O Nb O O O O O O Zr O Zr O O O O O Nb O Zr Nb Nb O Zr O Zr O", "tags": "000011000110111111111010000111101010110101001101010011001110000000001100122111212212122122211111112122112221221221221211122211112212211221222111111111111111111111111111111111111111111", "positions_angstrom": [[4.75, 7.036, 8.644], [2.42, 5.132, 5.899], [0.911, 1.338, 6.164], [9.968, 1.146, 5.394], [8.532, 2.784, 11.143], [7.347, 5.685, 9.288], [4.015, 5.354, 6.276], [6.361, 6.863, 8.854], [9.177, 10.267, 5.828], [10.242, 8.464, 9.682], [7.281, 0.834, 12.621], [8.077, 5.046, 7.997], [2.127, 4.781, 13.248], [3.807, 0.556, 10.87], [6.344, 4.642, 10.064], [9.869, 9.702, 10.635], [2.588, 7.003, 11.866], [8.55, 9.401, 11.458], [4.491, 0.755, 9.41], [2.272, 8.44, 9.51], [1.396, 4.649, 9.391], [4.184, 5.686, 7.885], [3.171, 8.072, 10.807], [8.884, 2.545, 8.109], [4.571, 6.675, 5.488], [6.017, 2.934, 6.251], [1.333, 4.062, 6.492], [7.251, 1.857, 11.384], [8.964, 7.222, 12.889], [10.223, 5.302, 15.304], [3.663, 9.496, 11.338], [9.097, 10.41, 7.468], [9.968, 3.433, 11.416], [2.568, 8.235, 5.507], [2.349, 1.272, 10.841], [8.727, 3.839, 7.136], [0.572, 10.073, 11.677], [6.881, 1.29, 9.904], [7.56, 3.459, 6.047], [8.56, 5.959, 11.983], [10.188, 4.301, 6.499], [6.158, 3.027, 12.013], [1.618, 2.688, 5.658], [0.97, 7.788, 8.86], [0.972, 6.178, 9.029], [1.282, 1.01, 12.033], [4.386, 8.223, 7.584], [0.351, 2.329, 12.213], [6.209, 0.022, 7.503], [9.732, 0.633, 9.852], [0.701, 8.116, 7.325], [10.209, 9.089, 5.307], [0.137, 3.825, 10.0], [2.906, 5.38, 11.989], [6.171, 10.5, 5.873], [0.667, 1.459, 7.763], [8.451, 6.19, 10.373], [2.517, 4.696, 10.551], [4.379, 7.234, 10.169], [5.818, 1.536, 5.412], [7.659, 10.104, 5.297], [1.819, 3.884, 8.014], [4.148, 8.184, 5.962], [5.887, 1.155, 8.613], [1.2, 8.951, 6.021], [4.926, 4.071, 5.859], [9.696, 1.158, 8.353], [5.078, 9.391, 5.372], [9.696, 4.802, 12.254], [5.977, 4.629, 11.637], [1.77, 10.483, 6.033], [5.759, 2.565, 7.822], [4.119, 7.62, 21.218], [4.221, 2.489, 25.278], [0.22, 9.493, 23.69], [6.602, 4.228, 22.088], [4.033, 4.575, 21.395], [6.153, 9.614, 21.285], [6.887, 7.739, 24.176], [0.081, 7.486, 16.863], [4.223, 5.988, 25.277], [3.078, 0.74, 25.7], [6.154, 8.672, 19.454], [5.52, 7.738, 25.648], [4.269, 4.278, 18.672], [0.223, 5.991, 23.69], [5.471, 9.492, 23.692], [6.454, 5.876, 19.959], [0.268, 4.239, 25.645], [7.997, 2.489, 23.887], [7.999, 5.99, 23.885], [2.659, 4.197, 20.131], [6.637, 7.708, 22.001], [2.292, 2.768, 18.623], [1.232, 4.321, 21.918], [5.273, 6.052, 21.615], [10.227, 2.568, 19.599], [9.848, 0.756, 21.844], [8.327, 4.24, 25.698], [0.164, 6.021, 21.45], [5.468, 2.491, 23.691], [3.079, 7.74, 25.699], [1.265, 7.618, 14.178], [1.249, 7.694, 22.048], [0.218, 2.488, 23.687], [9.472, 2.488, 25.274], [3.076, 4.24, 25.703], [1.764, 9.993, 20.986], [5.518, 4.238, 25.647], [9.475, 9.489, 25.278], [6.883, 0.917, 22.009], [9.472, 5.988, 25.275], [0.271, 0.741, 25.647], [3.626, 3.017, 17.057], [1.636, 4.24, 24.174], [2.749, 9.49, 23.888], [2.425, 8.089, 20.38], [5.471, 5.989, 23.69], [3.424, 8.866, 14.217], [0.292, 8.505, 19.56], [9.099, 3.643, 21.714], [8.329, 0.742, 25.702], [4.223, 9.49, 25.277], [6.886, 0.74, 24.177], [7.084, 2.821, 19.727], [10.182, 9.343, 21.513], [7.919, 7.407, 20.167], [2.265, 2.224, 21.002], [2.746, 2.49, 23.889], [2.75, 5.989, 23.888], [2.669, 0.817, 19.62], [5.519, 0.741, 25.649], [1.635, 0.739, 24.173], [4.877, 9.787, 18.307], [6.637, 0.266, 17.637], [7.998, 9.49, 23.894], [1.638, 7.74, 24.174], [4.581, 0.044, 20.272], [8.329, 7.737, 25.702], [0.27, 7.741, 25.646], [6.885, 4.24, 24.174], [2.959, 8.989, 18.639], [7.65, 9.005, 16.934], [0.25, 2.446, 21.466], [8.84, 2.184, 16.827], [9.409, 9.939, 17.364], [7.19, 1.65, 16.3], [0.267, 2.379, 17.721], [7.768, 4.967, 17.438], [9.421, 5.881, 19.791], [6.196, 8.684, 13.426], [1.45, 9.477, 14.382], [3.885, 0.984, 17.863], [8.151, 7.984, 15.316], [5.488, 8.656, 16.555], [0.367, 4.369, 17.653], [8.194, 9.426, 20.697], [4.513, 5.063, 12.115], [0.504, 9.192, 17.783], [9.264, 7.465, 21.767], [1.916, 0.645, 13.476], [1.661, 2.546, 16.076], [4.014, 3.013, 14.632], [1.05, 0.483, 18.426], [5.776, 2.852, 17.087], [6.333, 4.282, 18.566], [2.996, 4.82, 16.321], [9.544, 5.8, 17.726], [10.034, 9.516, 14.207], [1.615, 9.7, 16.177], [7.084, 5.458, 12.466], [7.521, 10.482, 15.271], [4.955, 0.588, 14.94], [5.219, 2.073, 13.734], [6.817, 2.571, 14.665], [8.091, 9.493, 13.395], [7.501, 2.734, 21.506], [5.08, 9.234, 14.76], [4.538, 1.185, 12.158], [9.929, 7.148, 14.724], [8.236, 7.566, 18.181], [1.568, 4.356, 15.166], [1.774, 6.083, 20.042]]}, "structure_after_r2SCAN": {"cell_angstrom": [10.5, 10.5, 31.0], "elements": "Si O Si O O Si Si O Si O O O O Si O Si O O O O Si O Si O O Si Si Si O O O O Si O O Si O O O Si O O O Si O Si O O O O O O O Si Si O O O O O O O Si Si Si O Si O O Si O O O Hf O O O Hf Hf O Hf O O O O O O O O O O Hf O O O Hf O O O Hf O O O O O Hf O O O Hf O Hf O Hf Hf O Hf O O O O O Hf Hf O Hf Hf O O O Hf O Hf Hf O O Hf O O O Hf O Hf Hf O O Nb Zr O O O Nb O O O O O O Nb O O O O O O Zr O Zr O O O O O Nb O Zr Nb Nb O Zr O Zr O", "tags": "000011000110111111111010000111101010110101001101010011001110000000001100122111212212122122211111112122112221221221221211122211112212211221222111111111111111111111111111111111111111111", "positions_angstrom": [[4.75, 7.036, 8.644], [2.42, 5.132, 5.899], [0.911, 1.338, 6.164], [9.968, 1.146, 5.394], [8.532, 2.793, 11.116], [7.348, 5.685, 9.288], [4.015, 5.354, 6.276], [6.361, 6.863, 8.854], [9.177, 10.267, 5.828], [10.24, 8.456, 9.682], [7.285, 0.863, 12.605], [8.077, 5.046, 7.997], [2.112, 4.776, 13.228], [3.805, 0.557, 10.854], [6.334, 4.653, 10.062], [9.871, 9.696, 10.634], [2.58, 7.002, 11.854], [8.557, 9.412, 11.461], [4.493, 0.75, 9.399], [2.271, 8.447, 9.504], [1.402, 4.651, 9.39], [4.184, 5.686, 7.885], [3.168, 8.075, 10.8], [8.884, 2.545, 8.109], [4.571, 6.675, 5.488], [6.017, 2.934, 6.251], [1.333, 4.062, 6.492], [7.247, 1.877, 11.365], [8.967, 7.213, 12.881], [10.155, 5.368, 15.295], [3.667, 9.497, 11.331], [9.097, 10.41, 7.468], [9.969, 3.428, 11.406], [2.568, 8.235, 5.507], [2.341, 1.263, 10.815], [8.727, 3.839, 7.136], [0.587, 10.056, 11.67], [6.887, 1.292, 9.892], [7.56, 3.459, 6.047], [8.563, 5.946, 11.988], [10.188, 4.301, 6.499], [6.15, 3.032, 11.987], [1.618, 2.688, 5.658], [0.97, 7.788, 8.86], [0.98, 6.179, 9.026], [1.285, 1.002, 12.015], [4.386, 8.223, 7.584], [0.343, 2.311, 12.194], [6.209, 0.022, 7.503], [9.743, 0.628, 9.85], [0.701, 8.116, 7.325], [10.209, 9.089, 5.307], [0.144, 3.83, 9.997], [2.902, 5.38, 11.981], [6.171, 10.5, 5.873], [0.667, 1.459, 7.763], [8.451, 6.178, 10.377], [2.53, 4.694, 10.542], [4.372, 7.232, 10.165], [5.818, 1.536, 5.412], [7.659, 10.104, 5.297], [1.819, 3.884, 8.014], [4.148, 8.184, 5.962], [5.887, 1.155, 8.613], [1.2, 8.951, 6.021], [4.926, 4.071, 5.859], [9.696, 1.158, 8.353], [5.078, 9.391, 5.372], [9.696, 4.786, 12.256], [5.972, 4.636, 11.634], [1.77, 10.483, 6.033], [5.759, 2.565, 7.822], [4.107, 7.751, 21.189], [4.154, 2.606, 25.253], [0.154, 9.61, 23.664], [6.559, 4.35, 22.064], [3.993, 4.712, 21.334], [6.124, 9.717, 21.248], [6.82, 7.856, 24.15], [0.071, 7.56, 16.856], [4.157, 6.105, 25.252], [3.011, 0.857, 25.674], [6.151, 8.781, 19.417], [5.453, 7.855, 25.622], [4.243, 4.367, 18.629], [0.156, 6.108, 23.664], [5.405, 9.609, 23.666], [6.425, 5.987, 19.932], [0.202, 4.356, 25.619], [7.93, 2.606, 23.861], [7.933, 6.107, 23.859], [2.623, 4.305, 20.083], [6.61, 7.812, 21.971], [2.282, 2.857, 18.575], [1.194, 4.436, 21.894], [5.244, 6.167, 21.586], [10.222, 2.698, 19.566], [9.828, 0.875, 21.804], [8.261, 4.357, 25.672], [0.138, 6.14, 21.43], [5.402, 2.608, 23.666], [3.013, 7.857, 25.674], [1.251, 7.617, 14.179], [1.225, 7.817, 22.023], [0.151, 2.605, 23.662], [9.406, 2.605, 25.249], [3.01, 4.357, 25.677], [1.746, 10.106, 20.947], [5.452, 4.355, 25.622], [9.409, 9.606, 25.252], [6.822, 1.019, 21.985], [9.406, 6.105, 25.249], [0.204, 0.858, 25.621], [3.629, 3.105, 17.01], [1.569, 4.357, 24.148], [2.683, 9.607, 23.862], [2.404, 8.189, 20.354], [5.405, 6.106, 23.665], [3.425, 8.838, 14.189], [0.277, 8.589, 19.534], [9.058, 3.745, 21.676], [8.263, 0.858, 25.677], [4.156, 9.607, 25.251], [6.819, 0.857, 24.151], [7.008, 2.93, 19.732], [10.157, 9.459, 21.481], [7.895, 7.51, 20.145], [2.231, 2.344, 20.967], [2.68, 2.607, 23.864], [2.684, 6.106, 23.862], [2.653, 0.929, 19.588], [5.453, 0.858, 25.624], [1.569, 0.856, 24.147], [4.859, 9.878, 18.27], [6.625, 0.356, 17.604], [7.931, 9.607, 23.868], [1.571, 7.856, 24.148], [4.556, 0.143, 20.224], [8.262, 7.854, 25.676], [0.204, 7.858, 25.62], [6.819, 4.356, 24.148], [2.929, 9.076, 18.606], [7.66, 9.096, 16.92], [0.219, 2.569, 21.435], [8.852, 2.275, 16.794], [9.43, 10.013, 17.326], [7.199, 1.733, 16.285], [0.268, 2.478, 17.695], [7.776, 5.039, 17.44], [9.4, 5.97, 19.788], [6.221, 8.721, 13.402], [1.464, 9.479, 14.354], [3.878, 1.074, 17.825], [8.128, 8.074, 15.299], [5.489, 8.715, 16.547], [0.384, 4.473, 17.614], [8.176, 9.531, 20.671], [4.51, 5.07, 12.124], [0.529, 9.272, 17.757], [9.243, 7.583, 21.747], [1.938, 0.649, 13.453], [1.647, 2.652, 16.03], [4.03, 3.021, 14.659], [1.042, 0.579, 18.383], [5.787, 2.947, 17.053], [6.303, 4.395, 18.542], [3.013, 4.91, 16.262], [9.541, 5.89, 17.732], [10.046, 9.548, 14.19], [1.642, 9.734, 16.145], [7.084, 5.449, 12.469], [7.548, 10.568, 15.264], [4.969, 0.572, 14.893], [5.204, 2.081, 13.723], [6.802, 2.602, 14.625], [8.091, 9.556, 13.396], [7.456, 2.842, 21.503], [5.079, 9.214, 14.733], [4.534, 1.202, 12.132], [9.896, 7.205, 14.722], [8.225, 7.653, 18.16], [1.533, 4.461, 15.165], [1.754, 6.196, 20.014]]}, "run_times": ["melt and quench of 2 cells with the learned potential PET-MAD, 64 runs (183 atoms): 2,606 to 5,944 s each on 4 vCPUs (AMD EPYC, Intel Xeon).", "r²SCAN relaxation, 127 runs (183 atoms): 111 to 763 s each on 16 vCPUs (AMD EPYC, Intel Xeon).", "HSE06 single point, 4 runs (183 atoms): 611 to 882 s each on 16 vCPUs (AMD EPYC, Intel Xeon)."]}